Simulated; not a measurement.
{"film": "amorphous In–Ga–Zn oxide (In:Ga:Zn = 4:1:1)", "defect": "one N in place of an O", "series": "N atoms in place of O in amorphous In–Ga–Zn oxide (In:Ga:Zn = 4:1:1), from site to site", "method": "Plane-wave PAW DFT in our DFT code, at the one k-point (¼, ¼, ¼) and at the film's own fixed lattice. r²SCAN found the structures, with the middle of a smooth cutoff at 330 eV in the searches and then at 540 eV. HSE06, DD-PBE0 and HISS are single points at those structures, at 510 eV. DD-PBE0 has 1/ε∞ = 0.257 of exact exchange, by the film's calculated ε∞, and HISS is a double range-separated hybrid. An even number of electrons was relaxed without spin, and then tested for a lower magnetic state in r²SCAN, but not in the hybrids. \"HSE06, relaxed\" is no single point, but has each structure converged again in HSE06. At each charge DFT relaxed starting structures about the site. Where a first round of those gave a form of the wanted sort, with an even number of electrons, a learned potential proposed more. The lowest form of that sort was taken, which needn't be the lowest in the cell. Where hops were searched, it then settled, step by step, into any lower minimum that it reaches with its charge kept, either over less than 0.2 eV or, if that minimum is no hop away, by a way no higher than its lowest hop. The film wasn't annealed about it. At −1 it's the ion N³⁻ at the chosen O's site, or within 2.5 Å of it. At 0 that N has one hole, and at +1 it's bonded to a neighbouring O, wherever the two then lie. A lone N with two holes, or one that is bonded to several O, wasn't searched. A single hole counts as trapped if two atoms have at least 0.45 of its spin in r²SCAN, by Hirshfeld's moments. r²SCAN tends to spread a hole, and to distort the film too little about it. It may find none where a hybrid would, and the hybrids' single points may bind one too weakly. That, or a missed form, would make the correlation energy U too low. A formation energy has the Fermi level at the same method's conduction edge, counts N from ½N₂ and O from ½O₂ at rest, and has Kumagai and Oba's correction for a charge's images. A level (q/q′) is the Fermi level at which those charges' lowest forms tie. Unless they say otherwise, levels are counted from the same method's conduction edge in the perfect cell, with its atoms at rest, so a positive one is in the band. The valence edge is that cell's highest filled level, and a level under it means that the holes would rather be in the band. Two charges' forms may lie at different places, and what is calculated from both then includes the energy of that move. The edges are from a 2×2×2 mesh through Γ. Electrons that spread over more than a quarter of the atoms are the band's, and give no value. Atoms' charges and spins, lengths and harmonic wavenumbers are r²SCAN's, the last with all but the defect's own atoms held. A free energy adds the ideal gases, those atoms' modes and an O₂'s spin states, less the chosen O's three modes for each O of the film that those atoms include or replace, and no other change in the film's vibrations or edges. To see whether the glass itself had relaxed, each of r²SCAN's forms was undone and relaxed, which can miss a gain. A form one hop away wasn't, and may include one. It's the end of a hop that was recorded, and others may end lower. In, Ga and Zn count as bonded to O, F or N within 2.65, 2.35 and 2.5 Å, and to Cl within 0.35 more. Two anions are bonded within 2.1 Å, or 2.3 with Cl. A metal's count of O leaves out an added O₂. Its bond to O is broken or made if it passes that length by 0.15 Å on both sides. Coordinates are in Å from the middle of the defect's anions, or from the O that has most of a lone hole, as are a form's distances to the chosen site and to other forms. The film's change leaves out any atom that is added or taken out, with its bonds.", "film's_making": "The film is modelled by 7 cubic, periodic and stoichiometric cells of 174 atoms, with no surface and no hydrogen of their own. A learned potential cooled each from a melt, at 10 K/ps from 1,900 to 700 K, at no pressure. 1 more of this film's cells was dropped for beginning to crystallise. r²SCAN relaxed the cells to zero pressure, though a cube keeps a shear stress of about 1 GPa, and aged them: it put a vacancy (neutral, and +2) or a proton at each O, or a hydride beside each metal atom, relaxed, undid that and relaxed again, and kept any form that was over 0.04 eV lower with no O–O or metal–metal bond. A wider search can still find lower ones. A sputtered or ALD film isn't made so, and its structure may differ.", "known_errors": "At 30 sites of ten such defects in three compositions, r²SCAN's search was repeated with up to twice the starts and other random shakes. Of their 55 forms, 51 kept their energy within 0.05 eV. The other four differed by 0.3 to 0.5 eV (20 to 35% of r²SCAN's mean gap), two each way, so a search can miss a lower form. In cells four times as large, relaxed again in r²SCAN at the lower cutoff and with no new search, 55 formation energies moved by 0.13 eV, and 39 levels by 0.12 (root mean squares; both about 9% of that gap). Those of charged added O, of two holes and of two trapped electrons moved by up to 0.5. At the same structures, 16 r²SCAN levels differed in VASP by 0.04 eV, and 47 formation energies by 0.08 (root mean squares; 3 and 6% of that gap). From each method's conduction edge, 27 two-electron levels of added O, and of N, F or Cl in an O's place, lay on average 0.60 eV higher in r²SCAN than in the RPA with G₀W₀'s edge, and 0.42 higher in HSE06 (20 and 14% of G₀W₀'s gap). DD-PBE0's and HISS's differed from the RPA's by 2 and 4% of it (root mean squares).", "lab_check": "No energy or level of this defect in an amorphous film was compared with a measurement, so those and their trends with composition are unchecked. In crystals, the enthalpies of making Zn₃N₂, GaN and InN from their metals' oxides and N₂, with O₂ given off, were compared with measured ones, at 298 K and with r²SCAN's harmonic modes. HSE06's were 8% too low (0.39 eV for each N; a root mean square), which misses our bar of 0.2 eV, DD-PBE0's 8%, r²SCAN's 6% and HISS's 3%. HSE06's changes between metals were off by 22% of the measured changes, within our bar of 50%. In crystalline ZnO, the (0/−1) level's depth under the conduction edge was compared with a measured optical threshold. HSE06's was 45% too shallow (0.95 eV), which misses our bar of 0.3 eV, r²SCAN's 72%, DD-PBE0's 30% and HISS's 27%, though a threshold can overstate a level's depth. There HSE06 puts most of the neutral form's hole on N, as is observed. The level's change between oxides is unchecked. HSE06's gap of amorphous InGaZnO₄ is 21% under measured ones, and DD-PBE0's and HISS's are 8 to 9% over.", "cell": {"atoms": "In48 Ga12 Zn12 O102", "side_Å": 13.24, "film's_density_g/cm³": 6.37}, "site": "cell 7, site 106 (In3), an O that was chosen at random, apart from its cell's others", "that_O_in_the_perfect_film": {"its_metals_(and_how_many_O_each_has)": "In at 2.08 Å (5 O), In at 2.12 Å (6 O), In at 2.13 Å (6 O)", "Bader_charge_e": -1.28, "electron's_potential_energy_over_the_mean_at_O_eV": 0.57, "atoms_within_3.5_Å_of_it_xyz": "O 0.00 0.00 0.00; In 1.16 1.26 1.18; In -0.01 -1.44 -1.56; In -1.79 0.71 0.92; O -0.67 2.32 1.85; O -1.96 -1.19 2.02; O 1.55 2.65 -0.34; O -1.53 -0.36 -2.76; O -3.19 -0.25 -0.30; O -1.20 -3.00 -0.50; O 0.57 -0.37 3.25; O 3.08 0.34 1.27; O 1.59 -1.02 -2.91"}, "cell's_gap_eV": {"r²SCAN": 1.05, "HSE06": 2.12, "DD-PBE0": 2.87, "HISS": 3.0, "HSE06, relaxed": 2.22}, "calculated_static_permittivity_in_the_correction": 14.0, "charges": [{"charge": "+1", "starting_structures": "33, of which 1 shared their charge with a band, or had no bond to hold it", "it_is": "N bonded to an O", "bonds": ["O–N at 1.561 Å"], "its_anions": [{"atom": "O", "its_metals_(and_how_many_O_each_has)": "In at 2.19 Å (6 O), In at 2.26 Å (6 O), In at 2.35 Å (5 O)", "Bader_charge_e": -0.91}, {"atom": "N", "its_metals_(and_how_many_O_each_has)": "In at 2.17 Å (5 O), In at 2.23 Å (5 O), In at 2.23 Å (5 O)", "Bader_charge_e": -0.87}], "from_the_chosen_site_Å": 1.37, "film's_change": {"furthest_move": "O by 1.04 Å", "move_over_0.5_Å": "1 O", "bonds_broken": "1 Zn–O"}, "atoms_within_3.5_Å_xyz": "O -0.43 -0.40 0.51; N 0.43 0.40 -0.51; In -1.22 1.74 -0.06; In 0.66 -0.73 -2.42; In 1.78 1.86 0.50; In 0.61 -1.48 2.10; In -2.17 -1.45 -0.49; O -0.50 -2.38 -1.44; O -2.55 0.55 -1.12; O 1.45 0.44 2.42; O 1.73 -2.64 0.77; O -0.02 3.15 1.01", "its_own_atoms'_wavenumbers_cm⁻¹": [708, 583, 482, 415, 305, 269], "highest_filled_Kohn–Sham_level,_where_it's_over_the_valence_edge_and_lies_at_the_defect,_from_the_conduction_edge_eV": {"HSE06": -1.86, "DD-PBE0": -2.61, "HISS": -2.73}, "formation_energy_eV": {"r²SCAN": 4.9, "HSE06": 5.04, "DD-PBE0": 5.4, "HISS": 5.76}, "of_which_the_images'_correction_in_r²SCAN_eV": 0.09, "to_add_for_a_free_energy_eV": {"against": "1 bar of N₂ and 0.2 bar of O₂", "100 °C": -0.04}}, {"charge": "0", "starting_structures": "6, of which 1 shared their charge with a band, or had no bond to hold it", "its_anions": [{"atom": "N", "its_metals_(and_how_many_O_each_has)": "In at 2.14 Å (4 O), In at 2.17 Å (5 O), In at 2.19 Å (5 O)", "Bader_charge_e": -1.09, "spin": 0.86}], "atoms_with_at_least_0.1_of_the_hole's_spin": [{"atom": "N", "its_metals_(and_how_many_O_each_has)": "In at 2.14 Å (4 O), In at 2.17 Å (5 O), In at 2.19 Å (5 O)", "Bader_charge_e": -1.09, "spin": 0.86, "is_the_defect's_own_atom": true}], "from_the_chosen_site_Å": 0.06, "film's_change": {"furthest_move": "In by 0.08 Å"}, "atoms_within_3.5_Å_xyz": "N 0.00 0.00 0.00; In 1.15 1.33 1.22; In -0.01 -1.46 -1.60; In -1.82 0.77 0.92; O -1.95 -1.16 2.01; O 1.53 2.69 -0.33; O -0.70 2.40 1.87; O -1.54 -0.36 -2.79; O -3.23 -0.21 -0.30; O -1.23 -3.00 -0.51; O 0.56 -0.34 3.25; O 3.08 0.39 1.31", "formation_energy_eV": {"r²SCAN": 4.38, "HSE06": 4.4, "DD-PBE0": 4.4, "HISS": 4.46, "HSE06, relaxed": 4.4}}, {"charge": "−1", "starting_structures": "25", "it_is": "a nitride ion", "its_anions": [{"atom": "N", "its_metals_(and_how_many_O_each_has)": "In at 2.07 Å (4 O), In at 2.09 Å (5 O), In at 2.11 Å (5 O)", "Bader_charge_e": -1.51}], "from_the_chosen_site_Å": 0.28, "film's_change": {"furthest_move": "O by 0.87 Å", "move_over_0.5_Å": "3 O", "bonds_made": "2 In–O"}, "atoms_within_3.5_Å_xyz": "N 0.00 0.00 0.00; In 1.12 1.14 1.31; In 0.12 -1.66 -1.27; In -1.75 0.56 1.03; O -0.77 2.25 2.04; O 1.59 2.73 0.04; O -3.22 -0.40 -0.16; O -2.00 -1.31 2.24; O -1.43 -0.88 -2.82; O -1.26 -3.19 -0.26; O 3.06 0.26 1.59; O 2.02 -1.37 -2.51", "its_own_atoms'_wavenumbers_cm⁻¹": [696, 521, 185], "highest_filled_Kohn–Sham_level,_where_it's_over_the_valence_edge_and_lies_at_the_defect,_from_the_conduction_edge_eV": {"r²SCAN": 0.26, "HSE06": -0.48, "DD-PBE0": -1.22, "HISS": -1.21, "HSE06, relaxed": -0.53}, "formation_energy_eV": {"r²SCAN": 4.98, "HSE06": 4.87, "DD-PBE0": 4.57, "HISS": 4.85, "HSE06, relaxed": 4.84}, "of_which_the_images'_correction_in_r²SCAN_eV": 0.1, "to_add_for_a_free_energy_eV": {"against": "1 bar of N₂ and 0.2 bar of O₂"}}], "between_the_charges'_forms_in_r²SCAN_Å": {"+1 and 0": 1.4, "+1 and −1": 1.6, "0 and −1": 0.3}, "levels_from_the_conduction_edge_eV": {"(+1/−1)": {"r²SCAN": 0.04, "HSE06": -0.09, "DD-PBE0": -0.41, "HISS": -0.45}, "(+1/0)": {"r²SCAN": -0.51, "HSE06": -0.64, "DD-PBE0": -0.99, "HISS": -1.3}, "(0/−1)": {"r²SCAN": 0.6, "HSE06": 0.47, "DD-PBE0": 0.17, "HISS": 0.39, "HSE06, relaxed": 0.43}}, "those_levels_over_the_valence_edge_eV": {"(+1/−1)": {"r²SCAN": 1.09, "HSE06": 2.03, "DD-PBE0": 2.46, "HISS": 2.54}, "(+1/0)": {"r²SCAN": 0.53, "HSE06": 1.47, "DD-PBE0": 1.88, "HISS": 1.7}, "(0/−1)": {"r²SCAN": 1.65, "HSE06": 2.59, "DD-PBE0": 3.04, "HISS": 3.39, "HSE06, relaxed": 2.66}}, "correlation_energy_U,_the_second_electron's_level_less_the_first's_eV": {"r²SCAN": 1.11, "HSE06": 1.11, "DD-PBE0": 1.16, "HISS": 1.69}, "stablest_of_these_charges_at_the_conduction_edge,_before_any_hop": {"r²SCAN": "0", "HSE06": "0", "DD-PBE0": "0", "HISS": "0"}, "those_methods_agree_on_it": true, "formation_energy_of_this_site's_bare_vacancy,_before_any_settling_elsewhere,_by_charge_eV": {"+2": {"r²SCAN": 2.34, "HSE06": 2.66, "DD-PBE0": 3.36, "HISS": 3.96, "HSE06, relaxed": 2.76}, "0": {"r²SCAN": 3.19, "HSE06": 3.08, "DD-PBE0": 3.11, "HISS": 3.53, "HSE06, relaxed": 3.08}}, "energy_of_filling_it_from_½N₂,_with_electrons_at_the_conduction_edge_eV": {"from charge 0 to −1": {"r²SCAN": 1.79, "HSE06": 1.79, "DD-PBE0": 1.46, "HISS": 1.32, "HSE06, relaxed": 1.76}, "from charge +2 to −1": {"r²SCAN": 2.64, "HSE06": 2.21, "DD-PBE0": 1.22, "HISS": 0.89, "HSE06, relaxed": 2.08}}, "notes": ["At charge +1, relaxing in HSE06 led to another structure, with a move of 0.6 Å, so that has no value.", "At charge −1, in r²SCAN, the highest filled level lies over the conduction edge or within 0.3 eV of it, so in a larger cell the band may take its electrons."], "note_on_the_runs": "A run of rough relaxations has up to four, with the time of all and the steps of the longest.", "run_times": ["rough r²SCAN relaxations of a search, in our DFT code, 25 runs (174 atoms): 72 to 1,559 s each on 4 vCPUs (AMD EPYC, Intel Xeon).", "relaxations with a learned potential, and not DFT, 2 runs (174 atoms): 6 to 7 s each on one shared H100.", "r²SCAN relaxation and single point, in our DFT code, 3 runs (174 atoms): 299 to 739 s each on 8 vCPUs (AMD EPYC, Intel Xeon).", "single points in HSE06, DD-PBE0, HISS, with the search for lower states, in our DFT code, 3 runs (174 atoms): 53 to 123 s each on one H100.", "HSE06 relaxation and single point, in our DFT code, 3 runs (174 atoms): 26 to 49 s each on one H100.", "r²SCAN force constants by finite differences, in our DFT code, 3 runs (174 atoms): 292 to 852 s each on 8 vCPUs (AMD EPYC, Intel Xeon).", "the molecule N₂ in each method, with its modes, in our DFT code (2 atoms): 248 s on 8 vCPUs (Intel Xeon).", "the molecule O₂ in each method, in our DFT code (2 atoms): 58 s on one H200.", "rough r²SCAN relaxations of a search, in our DFT code (174 atoms): 11 s on one H200.", "r²SCAN relaxation and single point, in our DFT code (174 atoms): 15 s on one H200.", "single points in HSE06, DD-PBE0, HISS, with the search for lower states, in our DFT code (174 atoms): 43 s on one H200.", "HSE06 relaxation and single point, in our DFT code (174 atoms): 33 s on one H200.", "single points in r²SCAN, HSE06, DD-PBE0, HISS, with the search for lower states, in our DFT code (174 atoms): 137 s on one H200.", "single points in HSE06, with the search for lower states, in our DFT code (174 atoms): 41 s on one H200."]}